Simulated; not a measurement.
{"formula": "Rb2ZrAs2S6", "space_group": "P-3", "property": "refractive index and optical absorption", "method": {"name": "r²SCAN+rVV10 by independent particles, moved to HSE06's gap, without excitons, local fields, phonons or spin–orbit coupling", "program": "dft", "known_error": "In our tests on 54 crystals with direct gaps over 1.2 eV, it missed the refractive index measured below the gap by 3% on average, while Abbe numbers were about a quarter too high, and absorption near the edge was often only half the measured."}, "notes": ["The onsets share the error of HSE06's gap. In our tests on 150 semiconductors to which it gave 1 to 4 eV, HSE06 missed the measured gap by 0.3 eV on average, and was up to about 1 eV too narrow in ionic ones.", "The remaining notes are on the crystal's structure and ground state.", "The gap in r²SCAN+rVV10 is typically 20 to 30% too narrow, by our tests."], "values": {"refractive_index_at_long_wavelengths": 2.46, "electronic_permittivity": 6.03, "refractive_index_at_589_nm": 2.79, "refractive_index_at_589_nm_by_polarisation": {"across c": 2.99, "along c": 2.34}, "birefringence_at_long_wavelengths": 0.375, "birefringence_at_589_nm": 0.642, "abbe_number": null, "onset_of_direct_absorption_at_1_per_μm_eV": 2.54, "onset_above_band_gap_eV": 0.05, "onset_of_direct_absorption_at_10_per_μm_eV": 2.59, "direct_absorption_at_589_nm_per_μm": 0, "efficiency_of_an_ideal_solar_cell_0.5_μm_thick_by_direct_absorption_percent": 11.5}, "structure": {"cell": {"a": 6.787, "c": 7.41}, "sites": [["Rb", "2d", "1/3", "2/3", 0.4084], ["Zr", "1a", 0, 0, 0], ["As", "2d", "1/3", "2/3", 0.9351], ["S", "6g", 0.1088, 0.3377, 0.7852]], "relaxed_in": "r²SCAN+rVV10", "starting_structure": "a guess, made by putting other elements into another crystal's structure, and relaxing or resizing it with learned potentials"}, "ground_state": {"method": "r²SCAN+rVV10", "program": "dft", "energy_above_hull_meV_per_atom": 0, "magnetic_order": "none"}, "notes_on_the_results": {"notes": ["Every transition is moved up by 0.57 eV, which makes the least direct gap 2.53 eV, as in HSE06. The band gap in HSE06 is 2.49 eV, and without phonons nothing is absorbed between the two.", "The transition across r²SCAN+rVV10's least direct gap, at Γ, is forbidden or nearly so: its Kane energy 2|p|²/m is under 0.01 eV. The first transition at that point whose mean Kane energy is 1 eV or more lies 0.59 eV higher. But absorption is strong just above that gap, so the transition across the least direct gap doesn't describe the edge.", "Some polarisation reaches 1 per μm at 2.54 eV, and at 2.65 eV all of them do, a spread of 0.11 eV. By axis, it is first reached at 2.54 eV across c and 2.65 eV along c.", "Up to 10 eV, the mean ε₂, smoothed by 0.1 eV, has 6 peaks, of which the lowest in energy and the most prominent are 6.2 at 2.8 eV, 6.2 at 3.4 eV, 7.1 at 5.4 eV and 5.4 at 8.2 eV.", "The mean index rises by 0.8827 from 656 to 486 nm, for an Abbe number of 2.0, which doesn't count, since the crystal absorbs at or near those wavelengths.", "Sunlight (AM1.5G) offers 6.3 mA/cm² above the band gap of 2.49 eV, of which a film 500 nm thick on a mirror, with no reflection at its front, absorbs 5.7. With only the radiative loss of a perfect absorber with that gap, a film's efficiency would be 11.5%."]}, "run_times": {"this_property": ["HSE06 single point with band energies (11 atoms, 36 k-points, bands at 5 k-points): 19 s on 16 vCPUs (AMD EPYC).", "r²SCAN+rVV10 single point with independent-particle optics (11 atoms, 4×4×4 k-mesh, 107 bands, k·p interpolation between the k-points): 46 s on 4 vCPUs (AMD EPYC).", "r²SCAN+rVV10 single point with independent-particle optics (11 atoms, 4×4×4 k-mesh, 1 k-point for the optics, 26 empty bands): 21 s on 4 vCPUs (AMD EPYC).", "Together these used 9.5 vCPU-minutes."]}}